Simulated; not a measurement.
{"formula": "Ba5Zn2(BO3)4F2", "space_group": "C2/c", "property": "Seebeck coefficient against doping and temperature", "of": {"carriers": "holes"}, "method": {"name": "Boltzmann equation at a constant relaxation time, on HSE06's bands with spin–orbit coupling, as our own script fitted them to its levels and r²SCAN's", "program": "The DFT code and BoltzTraP2 26.3.1", "known_error": "In our only tests with gaps over 1 eV in r²SCAN, on three oxides and TiCoSb, whose gaps reach 2.2 eV, it fell short of all 14 measured coefficients, typically by a third. Our checks add no k-points between the lines that a note describes, so a value can occasionally be off by several times what they show, above all where many bands cross near an edge, as in a supercell."}, "notes": ["Each mass is that of one parabolic band with as many holes and the same conductivity or Seebeck coefficient.", "The values without an axis are for grains of all orientations side by side. In so low a symmetry the axes are the conductivity's principal ones, which are found anew at each doping and temperature.", "While one sign of carrier conducts, the coefficient depends on how the relaxation time changes with energy, and not on its length. The second set of values has scattering in proportion to the density of states, which in doped crystals missed measurements by more, nearly always falling short, and sometimes had the wrong sign.", "Doping only moves the Fermi level in the static crystal's bands, which is crude at 10²¹ per cm³. Phonon drag and polarons are left out, and whether the crystal can be so doped or so heated isn't calculated.", "The remaining notes are on the crystal's structure and ground state.", "The gap in r²SCAN is typically 20 to 30% too narrow, by our tests."], "caution": "Some of these results are doubtful; see the notes after them.", "structure": {"cell": {"a": 25.793, "b": 7.285, "c": 8.008, "beta": 105.55}, "sites": [["Ba", "4e", 0, 0.0692, 0.25], ["Ba", "8f", 0.0747, 0.3893, 0.6651], ["Ba", "8f", 0.1675, 0.0935, 0.4035], ["Zn", "8f", 0.1911, 0.3456, 0.0167], ["B", "8f", 0.0767, 0.1929, 0.03], ["B", "8f", 0.225, 0.3477, 0.7239], ["O", "8f", 0.0244, 0.2525, 0.9605], ["O", "8f", 0.0874, 0.0168, 0.0912], ["O", "8f", 0.1171, 0.3184, 0.0282], ["O", "8f", 0.182, 0.2739, 0.7721], ["O", "8f", 0.2179, 0.4093, 0.556], ["O", "8f", 0.2242, 0.1438, 0.1644], ["F", "8f", 0.0776, 0.3123, 0.3512]], "relaxed_in": "r²SCAN", "starting_structure": "a calculated one from the Materials Project"}, "values": {"net_doping_per_cm3": [1e+18, 1e+19, 1e+20, 1e+21], "seebeck_coefficient_microvolt_per_K": {"300 K": [709, 510, 311, 105], "600 K": [759, 561, 362, 165], "900 K": [811, 612, 415, 223]}, "seebeck_coefficient_with_scattering_by_density_of_states_microvolt_per_K": {"300 K": [686, 488, 288, 80], "600 K": [756, 557, 359, 169], "900 K": [822, 624, 427, 240]}, "seebeck_coefficient_by_axis_microvolt_per_K": {"best conducting": {"300 K": [703, 505, 305, 95], "600 K": [747, 549, 350, 149], "900 K": [792, 594, 396, 202]}, "second": {"300 K": [699, 501, 302, 99], "600 K": [746, 548, 349, 154], "900 K": [813, 615, 418, 241]}, "third": {"300 K": [793, 594, 394, 168], "600 K": [835, 637, 438, 233], "900 K": [853, 654, 454, 240]}}, "conductivity_over_relaxation_time_1e18_per_ohm_m_s": {"300 K": [0.0012, 0.012, 0.12, 0.93], "600 K": [0.00066, 0.0066, 0.065, 0.54], "900 K": [0.00052, 0.0052, 0.051, 0.47]}, "conductivity_over_relaxation_time_by_axis_1e18_per_ohm_m_s": {"best conducting": {"300 K": [0.0021, 0.021, 0.2, 1.5], "600 K": [0.001, 0.01, 0.1, 0.83], "900 K": [0.00076, 0.0076, 0.075, 0.66]}, "second": {"300 K": [0.0014, 0.014, 0.13, 0.96], "600 K": [0.00067, 0.0067, 0.065, 0.53], "900 K": [0.0005, 0.005, 0.05, 0.46]}, "third": {"300 K": [0.00029, 0.0029, 0.03, 0.32], "600 K": [0.00028, 0.0028, 0.028, 0.27], "900 K": [0.0003, 0.003, 0.03, 0.28]}}, "fermi_level_below_the_valence_band_top_eV": {"300 K": [-0.18, -0.12, -0.06, 0.01], "600 K": [-0.39, -0.28, -0.15, -0.02], "900 K": [-0.62, -0.44, -0.26, -0.07]}, "conductivity_mass_in_electron_masses": {"300 K": [23, 23, 23, 30], "600 K": [42, 42, 43, 52], "900 K": [54, 54, 55, 60]}, "seebeck_mass_in_electron_masses": {"300 K": [5.3, 5.3, 5.2, 3.8], "600 K": [3.9, 3.9, 3.9, 3.5], "900 K": [3.9, 3.9, 3.9, 3.9]}, "highest_power_factor_over_relaxation_time_1e10_W_per_m_K2_s": {"300 K": 1.6, "600 K": 1.5, "900 K": 2.3}, "doping_at_that_power_factor_per_cm3": {"300 K": 4e+20, "600 K": 7e+20, "900 K": 1e+21}, "seebeck_coefficient_at_that_power_factor_microvolt_per_K": {"300 K": 196, "600 K": 197, "900 K": 223}, "gap_of_these_bands_eV": 5.49}, "ground_state": {"method": "r²SCAN", "program": "dft", "energy_above_hull_meV_per_atom": 0, "magnetic_order": "none"}, "notes_on_the_results": {"notes": ["The holes are so heavy that they may hop rather than move in bands, which the calculation assumes.", "The bands are r²SCAN's, corrected by a fit to HSE06's own levels at 34 k-points. Near the edges the fit misses a point that is left out of it by about 2 meV, on average.", "The bands have a gap of 5.49 eV, against a gap of 4.33 eV in r²SCAN with spin–orbit coupling.", "The sums count the calculated bands' states within 1.2 eV of the band edges, with BoltzTraP2's limit on the Fermi function's argument (fd._FD_XMAX) set to 60. For the second set, our script finds the mean squared velocity at each energy in bins of 0.005 meV, on up to eight randomly shifted k-meshes.", "BoltzTraP2 interpolated the bands from 575 k-points that symmetry leaves distinct, and misses further points near the edges by about 1 meV. The crystal's lattice planes lie up to 12.4 Å apart, so each k-point near a band edge was put on a line of 16 across the zone, at right angles to those planes. As a check, the sums were repeated with lines of half as many, and with a Fourier series that is smoother from one line to the next, each time with other random shifts. That changes the given tables of Seebeck coefficients and conductivities by 3% or less, with a coefficient's size taken as at least 86 μV/K and at most 500.", "The highest power factor is sought among the dopings of 10¹⁷ to 10²¹ per cm³ that give the coefficient the carriers' own sign, and leave the Fermi level within 0.5 eV of the gap. At 900 K it is still rising at one of those limits."]}, "run_times": {"this_property": ["r²SCAN+SOC single point with band energies, 5 runs (50 atoms, 15 k-points): from 51 s (bands at 5 k-points) to 4.9 min (bands at 34 k-points) on 16 vCPUs (Intel Xeon), summing to 11 min.", "Gaussian-process model of a hybrid's correction to the bands, 3 runs: 1 to 2 s each on 4 vCPUs (AMD EPYC), summing to 4 s.", "HSE06+SOC single point with band energies, 5 runs (50 atoms, 6 k-points, bands at 6 k-points, light settings): 4.8 to 8.9 min each on 32 vCPUs (Intel Xeon), summing to 32 min.", "r²SCAN+SOC single point with band energies, 12 runs (50 atoms, 15 k-points): from 1.7 min to 10 min (both of those: bands at 44 k-points) on 16 vCPUs (Intel Xeon), summing to 61 min.", "BoltzTraP2, band interpolation and Boltzmann transport, 3 runs (50 atoms, 24 bands): from 22 s (291 irreducible k-points) to 29 s (575 irreducible k-points) on 4 vCPUs (AMD EPYC), summing to 76 s.", "Together these used 36 vCPU-hours."]}}